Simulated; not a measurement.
{"formula": "Cu5Zn2Al2", "space_group": "C2/m", "property": "relaxed structure and formation energy", "method": {"name": "r²SCAN", "program": "dft", "known_error": "On alloys and other crystals with few anions or none in our tests, it missed measured formation enthalpies by 0.05 eV per atom and volumes by 1.5% on average. Its competing phases and elements may have used any of our builds. Put on one zero, their energies agreed within 0.13 meV per atom in nine of ten, but about one magnetic run in fifty ended in another state."}, "notes": ["The hull is built from a list of measured and predicted phases of these elements, in the same method. Most of those were relaxed by a learned potential and then loosely by DFT, which in a few left the potential's cell as it was.", "In our tests the cohesive energies of 22 transition metals missed by 0.4 eV per atom on average, and a compound carries its elements' errors in proportion.", "The states at the Fermi level are averaged over about 0.1 eV.", "A label such as Cu1 counts that element's sites, in the structure's order.", "The formation energy is relative to fcc Cu, hcp Zn and fcc Al.", "Our list of phases has no other structure of this formula, so none was compared."], "caution": "Some of these results are doubtful; see the notes after them.", "structure": {"cell": {"a": 8.685, "b": 3.38, "c": 8.112, "beta": 109.12}, "sites": [["Cu", "2a", 0, 0, 0], ["Cu", "4i", 0.3296, 0, 0.4447], ["Cu", "4i", 0.3375, 0, 0.1101], ["Zn", "4i", 0.0026, 0, 0.664], ["Al", "4i", 0.3302, 0, 0.7848]], "relaxed_in": "r²SCAN", "before_relaxation": {"source": "a calculated one from the Alexandria database", "space_group": "C2/m", "cell": {"a": 10.509, "b": 2.855, "c": 8.157, "beta": 106.09}, "sites": [["Cu", "2a", 0, 0, 0], ["Cu", "4i", 0.3329, 0, 0.4512], ["Cu", "4i", 0.3349, 0, 0.1061], ["Zn", "4i", 0.0079, 0, 0.669], ["Al", "4i", 0.3247, 0, 0.7808]]}}, "values": {"formation_energy_eV_per_atom": -0.162, "energy_above_hull_meV_per_atom": 32, "cohesive_energy_eV_per_atom": 3.45, "band_gap_eV": 0.0, "states_at_fermi_level_per_eV_per_atom": 0.2, "unenhanced_sommerfeld_coefficient_mJ_per_K2_per_mol_of_atoms": 0.48, "density_g_per_cm3": 7.42, "volume_Å3_per_atom": 12.5, "magnetic_order": "none", "dimensions_of_bonding": 3, "is_polar": false, "nearest_neighbours_Å": {"Cu–Al": 2.53, "Cu–Cu": 2.53, "Cu–Zn": 2.54}, "neighbours": {"Cu1": "4 Al at 2.53 Å, 6 Cu (4 at 2.54 and 2 at 2.77 Å) and 2 Zn at 2.73 Å [cuboctahedron]", "Cu2": "4 Cu (2 at 2.53, 1 at 2.74 and 1 at 2.80 Å), 5 Zn (2 at 2.56, 2 at 2.57 and 1 at 2.73 Å) and 3 Al (2 at 2.56 and 1 at 2.76 Å) [cuboctahedron]", "Cu3": "6 Cu at 2.54 to 2.77 Å, 2 Zn at 2.54 Å and 4 Al (2 at 2.55, 1 at 2.62 and 1 at 2.73 Å) [cuboctahedron]", "Zn": "8 Cu at 2.54 to 2.73 Å, 1 Zn at 2.65 Å and 3 Al (2 at 2.65 and 1 at 2.69 Å) [cuboctahedron]", "Al": "9 Cu at 2.53 to 2.76 Å and 3 Zn (2 at 2.65 and 1 at 2.69 Å) [cuboctahedron]"}, "shortest_distances_of_other_pairs_Å": {"Al–Al": 3.38}, "lowest_mixture_of_other_formulas": [{"formula": "Cu9Al4", "space_group": "P-43m", "share_of_atoms": 0.506, "formation_energy_eV_per_atom": -0.23, "structure_is_from": "the Materials Project"}, {"formula": "Cu5Zn8", "space_group": "I-43m", "share_of_atoms": 0.361, "formation_energy_eV_per_atom": -0.126, "structure_is_from": "the Materials Project"}, {"formula": "CuAl", "space_group": "C2/m", "share_of_atoms": 0.133, "formation_energy_eV_per_atom": -0.238, "structure_is_from": "the Materials Project"}], "energy_above_that_mixture_meV_per_atom": 32}, "notes_on_the_results": {"notes": ["DFT reaches this structure both by itself and after a learned potential has taken the relaxation's first steps. No distortion of lower symmetry was looked for, except any that an order of spins or orbitals brings, so the crystal may be unstable against one.", "The crystal's relaxation moved far from the starting structure.", "No lower state came from starting with parallel spins."]}, "run_times": {"relaxation_and_ground_state": ["The learned potential PET-MAD, first guess at the structure, which DFT may not use (9 atoms): 13 s on 4 vCPUs (AMD EPYC).", "r²SCAN single point, 8 runs (9 atoms): from 10 s (108 k-points, spin-polarised) to 19 s (288 k-points, spin-polarised, light settings) on 4 vCPUs (AMD EPYC), summing to 1.9 min.", "r²SCAN single point, 2 runs (9 atoms, 800 k-points): 9 to 10 s each on 16 vCPUs (AMD EPYC).", "r²SCAN relaxation, 7 runs (9 atoms): from 5 s (144 k-points, 2 steps) to 32 s (800 k-points, 12 steps) on 16 vCPUs (AMD EPYC), summing to 1.8 min.", "r²SCAN single point with band energies (9 atoms, 384 k-points, bands at 516 k-points): 12 s on 16 vCPUs (AMD EPYC).", "Together these used 45 vCPU-minutes."]}}